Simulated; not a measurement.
{"formula": "Sr2TaN3", "space_group": "Cmc2_1", "property": "point defect", "of": {"defect": "Li on Sr's site"}, "method": {"name": "r²SCAN supercell at one k-point, searched from several starting structures in PBEsol, corrected for its size, and set against HSE06's band edges", "program": "VASP 6.6.1, with our DFT code for the band edges and the permittivity, and pydefect 0.10.1 for the correction", "known_error": "Twenty-four acceptors' levels were 0.26 eV from measured ones on average, and mostly too deep, and localised holes were up to 0.8 eV too deep; formation energies were 0.5 eV off for Schottky and Frenkel pairs, nearly all in halides, and a like calculation of neutral oxygen vacancies was 0.8 eV off."}, "notes": ["Charges from +1 to −1 were calculated, in a supercell of 72 atoms whose images lie 11.2 Å apart. There, at one mean-value k-point, away from Γ, VASP relaxed ten defect structures with PBEsol, and then, with r²SCAN, the best at each charge that the defect held. A relaxation stops, often at its first step in the second functional, once it is predicted to gain under 4 meV more in the first or 8 meV in the second, and that gain is counted. One that runs out of steps may have up to 50 meV left. The size correction (after Kumagai and Oba) uses a static permittivity of 9.3 to 12.9 by axis.", "The remaining notes are on the crystal's structure and ground state.", "The gap in r²SCAN is typically 20 to 30% too narrow, by our tests."], "caution": "Some of these results are doubtful; see the notes after them.", "values": {"host_band_gap_eV": 3.29, "stable_charges": [0, -1], "further_charges_may_be_stable": true, "transition_levels": [{"charges": "0/-1", "above_valence_band_eV": 0.74, "below_conduction_band_eV": 2.55, "kind": "hole localised at the defect"}], "formation_energy_with_fermi_level_at_valence_band_top_eV": {"0": 2.4, "-1": 3.14}, "formation_energy_with_fermi_level_in_mid_gap_eV": 1.5, "growth_for_these_energies": {"favours_the_defect": "most", "chemical_potentials_from_elements_at_0_K_eV": {"Li": -0.76, "Sr": -1.39}, "in_equilibrium_with": ["N₂ gas at 1000 K and 1 bar", "solid Li₄TaN₃ from the Materials Project", "solid LiTaN₂ from the Materials Project"]}, "unpaired_electrons": {"0": 1, "-1": 0}, "capture_of_a_carrier": {"charge_before": 0, "captures": "electron", "zero_phonon_line_eV": 2.55, "relaxation_energy_eV": 0.4, "mean_phonon_energy_meV": 62, "huang_rhys_factor": null, "classical_barrier_to_nonradiative_capture_eV": 2.88, "emission_peak_if_radiative_eV": 2.15, "emission_width_at_300_K_eV": 0.41}}, "structure": {"cell": {"a": 11.783, "b": 6.869, "c": 5.579}, "sites": [["Sr", "8b", 0.1612, 0.1703, 0], ["Ta", "4a", 0, 0.345, 0.4732], ["N", "4a", 0, 0.3933, 0.1271], ["N", "8b", 0.1366, 0.198, 0.5318]], "relaxed_in": "r²SCAN", "starting_structure": "a guess, made by putting other elements into another crystal's structure, and relaxing or resizing it with learned potentials"}, "ground_state": {"method": "r²SCAN", "program": "our DFT code", "energy_above_hull_meV_per_atom": 0, "magnetic_order": "none"}, "notes_on_the_results": {"notes": ["Aligned by the mean electrostatic potential, HSE06's valence-band top lies 0.49 eV below r²SCAN's, and its conduction-band bottom 0.10 eV above r²SCAN's, whose gap is 2.69 eV with the supercell's settings. These values leave out spin–orbit coupling, which hardly changes the ground state's gap. Unless it is said below, a deep level stays put while those edges move, so its depth changes by that edge's shift.", "At the level (0/−1) the hole is localised on a pair of N that were 3.22 Å apart. Its energy is taken from the orbital that it empties, in the distorted cell with that orbital filled, since r²SCAN would spread it out, and moves with the valence-band top from r²SCAN to HSE06. It isn't known whether the defect can turn positive, since no starting structure put a second hole into the first one's distortion.", "At a charge of −1, it has 3 N at 2.17 to 2.75 Å, where Sr had 5 N at 2.54 to 2.99 Å (of which 2 N are now 2.95 to 3.52 Å away), and lies 0.5 Å off the site. At a charge of 0 the defect has the localised hole. It is shared by two N, which close from 3.22 to 3.03 Å and hold 44% and 31% of its orbital.", "At a charge of 0 the defect can capture an electron from the conduction-band bottom, which frees 2.55 eV. The atoms then move, by 7.9 amu^½ Å in mass-weighted distance, and give 0.40 eV to phonons, so the emission peaks at 2.15 eV. Of that relaxation, 0.19 eV is the correction for the cell's size, mostly for the ions' polarisation beyond it. The motion and its forces are only those within the cell. By the forces that set off that motion, the phonons' mean energy is 62 meV, and so the Huang–Rhys factor is 6.4. That makes the band 0.37 eV wide at half its height in the cold, and 0.41 eV at 300 K. The two states' parabolas cross 2.9 eV up, which is the classical barrier to capture without light. Any error in HSE06's gap passes into these energies. Stiff modes rule the phonons' mean energy, and far softer ones the atoms' motion, so that Huang–Rhys factor can't be trusted. In our tests in GaN, this method's emission peaks were 0.15 to 0.9 eV too low.", "N₂ is taken as no richer than at 1000 K and 1 bar, and all else is at 0 K. With the Fermi level less than 0.15 eV below the conduction-band bottom its energy is below zero, so it would form until it had pushed the Fermi level back.", "Only the nearest neighbours are listed, so longer bonds may be left out. HSE06 often makes so wide a gap too narrow, by a few tenths of an eV or, in the widest, by over 2 eV, so levels may lie further from one edge or both than is given, and one just inside the true gap may be missed. The edges' error also passes into the formation energies of charged states, and of those with a shallow or localised carrier."]}, "run_times": {"this_property": ["Our DFT code, r²SCAN single point (12 atoms, 48 k-points): 14 s on 4 vCPUs (Intel Xeon).", "Our DFT code, HSE06 single point (12 atoms, 48 k-points): 53 s on 16 vCPUs (Intel Xeon).", "Our DFT code, r²SCAN single point with band energies (12 atoms, 90 k-points, bands at 4 k-points): 20 s on 4 vCPUs (Intel Xeon).", "Our DFT code, r²SCAN DFPT Γ-point phonons, permittivity and Born charges with their ground state (12 atoms, 72 k-points, further k-points of its own for the field's response): 28 s on 16 vCPUs (AMD EPYC).", "pydefect, finite-size charge corrections, 18 runs: 1 to 4 s each on 4 vCPUs (AMD EPYC), summing to 48 s.", "Its runs, timed or not, include those on the perfect crystal, and any on an element, but not those behind its hull of competing phases."]}}